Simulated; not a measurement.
{"formula": "Bi4MnS7", "space_group": "C2/m", "property": "effective masses", "method": {"name": "r²SCAN+rVV10 without spin–orbit coupling or phonons, as the bare bands' conductivity masses, averaged over each edge's carriers at 300 K", "program": "The DFT code and BoltzTraP2 26.3.1", "known_error": "We have no test on magnets, whose masses depend strongly on the functional."}, "notes": ["A carrier's mass is the harmonic mean over directions.", "The distance to the next band is the least at one k-point, among the states within 0.1 eV of the edge.", "The masses are averaged over magnetic domains.", "The moments are held in their order, which a real crystal may have lost at 300 K. Another order, even of nearly the same energy, can halve or double a heavy mass.", "The remaining notes are on the crystal's structure and ground state.", "The ground state's two gaps alone don't show whether spin–orbit coupling has inverted the bands.", "Without spin–orbit coupling, the gap in r²SCAN+rVV10 of a compound of Pb, Bi or Po can be far wider than the real one, as it is in PbTe and Bi₂Te₃.", "With spin–orbit coupling a gap in r²SCAN+rVV10 is usually too narrow, unless the bands are inverted, so it needn't be nearer the real one than the gap without.", "r²SCAN+rVV10 can choose the wrong magnetic order, or give one to a crystal that really has none."], "caution": "Some of these results are doubtful; see the notes after them.", "values": {"electron_mass_mₑ": 0.26, "electron_masses_by_direction_mₑ": {"along b": 0.14, "along a": 0.27, "normal to the ab plane": 1.2}, "electron_density_of_states_mass_mₑ": 0.33, "effective_density_of_conduction_states_at_300_K_per_cm3": 4.8e+18, "distance_to_the_next_conduction_band_of_its_spin_eV": 0.42, "hole_mass_mₑ": 0.89, "hole_masses_by_direction_mₑ": {"at 11° from a": 0.72, "along b": 1.0, "at 11° from the normal to the ab plane": 1.0}, "hole_density_of_states_mass_mₑ": 0.86, "effective_density_of_valence_states_at_300_K_per_cm3": 2e+19, "distance_to_the_next_valence_band_of_its_spin_eV": 0.4}, "structure": {"cell": {"a": 12.802, "b": 3.957, "c": 11.845, "beta": 104.8}, "sites": [["Bi", "4i", 0.1198, 0, 0.4233], ["Bi", "4i", 0.3171, 0, 0.1624], ["Mn", "2a", 0, 0, 0], ["S", "2d", 0, 0.5, 0.5], ["S", "4i", 0.0314, 0, 0.8041], ["S", "4i", 0.2566, 0, 0.6438], ["S", "4i", 0.3517, 0, 0.9525]], "relaxed_in": "r²SCAN+rVV10", "starting_structure": "a calculated one from the Alexandria database"}, "ground_state": {"method": "r²SCAN+rVV10", "program": "dft", "energy_above_hull_meV_per_atom": 5, "magnetic_order": "antiferromagnetic"}, "notes_on_the_results": {"notes": ["Spin–orbit coupling, which is left out, takes much of r²SCAN+rVV10's gap, so the real masses may be far from these, and even several times lighter.", "The magnetic cell is twice as large as the crystal's primitive cell. That folds the bands, so the next band can be the same one, brought from another wavevector.", "The remaining notes are on the crystal's structure and ground state.", "The crystal's relaxation began in space group Cm with 12 atoms in the primitive cell, and ended within 0.03 Å of the higher symmetry of space group C2/m."]}, "run_times": {"this_property": ["r²SCAN+rVV10 single point with band energies, 6 runs (24 atoms, 90 k-points, spin-polarised): from 71 s (bands at 46 k-points) to 5.3 min (bands at 320 k-points) on 16 vCPUs (AMD EPYC), summing to 19 min.", "BoltzTraP2, band interpolation and Boltzmann transport (24 atoms, 8 bands, 801 irreducible k-points): 29 s on 4 vCPUs (AMD EPYC).", "Together these used 5.1 vCPU-hours."]}}